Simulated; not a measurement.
{"formula": "PdIn6Sn2", "space_group": "Amm2", "property": "orbital make-up of the electronic states", "method": {"name": "r²SCAN, with Löwdin's projections of the states", "program": "our DFT code", "known_error": "In our tests on 61 crystals, our DFT code and VASP agreed within 0.05 eV on a centre and 1 point on a share nine times in ten, but another choice of orbitals often changes a share by 10 to 60% of itself, and typically moves a centre by 0.1 eV, or by 0.3 for an early metal's d and 0.7 for a metal's p."}, "notes": ["Our DFT code projects the states on free atoms' orbitals, made orthogonal by Löwdin's method, and our own script averages over energy, so counts and shares are approximate.", "A shell's centre is the mean energy of the middle 80% of its filled states, over all its element's atoms, and its marks are the means around their 10% and 90% points. Its count includes its share of the bonds, so a formally empty shell has one too.", "Energies are from the Fermi level, and states are counted down to −12 eV, or −17 for In 5s, In 5p, Sn 5s and Sn 5p. A shell may have gaps between its marks, so its centre is a mean and needn't be a level. Weight in a distant band can pull a mark far out, and the centre too.", "Densities of states are of both spins, and are converged to about 5%, except beside narrow peaks and in dips. Those at the Fermi level are averaged over about 0.1 eV, so beside a steep edge they take in its tail.", "The rest of the states lies in shells that aren't named, such as most elements' outer s, or in no orbital, as between the atoms. Most metals' empty p shells aren't projected on, so their neighbours' counts and shares take in part of that weight.", "These states are calculated without spin–orbit coupling, which would split In 5p and Sn 5p.", "The remaining notes are on the crystal's structure and ground state.", "r²SCAN puts grey tin, the reference for Sn, about 0.1 eV per atom too far below white tin, the metal (against the real difference in Mehl et al., arXiv:2010.07168). So a metal's formation energy can be about 0.1 eV too high for each Sn atom, as our fit to measured intermetallics also finds, with a wide scatter. That changes its energy above the hull only where elemental Sn is a competing phase."], "structure": {"cell": {"a": 4.172, "b": 14.881, "c": 7.223}, "sites": [["Pd", "2a", 0, 0, 0], ["In", "2a", 0, 0, 0.3944], ["In", "2b", 0.5, 0, 0.7217], ["In", "4d", 0, 0.1723, 0.8187], ["In", "4e", 0.5, 0.1108, 0.1268], ["Sn", "4e", 0.5, 0.19, 0.5035]], "relaxed_in": "r²SCAN", "starting_structure": "a calculated one from the Alexandria database"}, "values": {"filled_shells": {"Pd 4d": {"electrons_per_atom": 9.3, "centre_eV": -3.6, "lower_mark_eV": -4.9, "upper_mark_eV": -2.3}, "In 5s": {"electrons_per_atom": 1.2, "centre_eV": -4.98, "lower_mark_eV": -8.8, "upper_mark_eV": -1.1}, "In 5p": {"electrons_per_atom": 1.8, "centre_eV": -3.71, "lower_mark_eV": -8.4, "upper_mark_eV": -0.6}, "Sn 5s": {"electrons_per_atom": 1.4, "centre_eV": -6.87, "lower_mark_eV": -9.6, "upper_mark_eV": -2.3}, "Sn 5p": {"electrons_per_atom": 2.5, "centre_eV": -2.91, "lower_mark_eV": -7.0, "upper_mark_eV": -0.6}}, "states_at_the_fermi_level_per_eV_per_atom": 0.43, "mean_states_per_eV_per_atom_in_ranges_from_the_fermi_level": {"−1.5 to 0 eV": 0.42, "−0.3 to 0 eV": 0.37, "0 to 0.3 eV": 0.42, "0 to 1.5 eV": 0.42}, "shares_at_the_fermi_level_percent": {"In 5p": 45, "Sn 5p": 21, "In 5s": 21, "Pd 4d": 5, "Sn 5s": 4, "the rest": 4}, "states_at_the_fermi_level_per_eV_per_atom_of_its_element": {"Pd 4d": 0.18, "In 5s": 0.14, "In 5p": 0.29, "Sn 5s": 0.077, "Sn 5p": 0.42}}, "ground_state": {"method": "r²SCAN", "program": "our DFT code", "energy_above_hull_meV_per_atom": 61, "magnetic_order": "none"}, "notes_on_the_results": {"notes": ["Within 1.5 eV of the Fermi level the density of states, per eV and atom and averaged over about 0.1 eV, is highest (0.50) at −1.10 eV. Within 1.5 eV of the Fermi level it is lowest (0.35) at −0.20 eV."]}, "run_times": {"this_property": ["Our DFT code, r²SCAN single point with density of states (9 atoms, 324 k-points, 1,600-point k-mesh for the density of states): 53 s on 16 vCPUs (AMD EPYC)."]}}